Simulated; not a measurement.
{"formula": "GdS2Br2", "space_group": "P-1", "property": "orbital make-up of the electronic states", "method": {"name": "r²SCAN+rVV10, with Löwdin's projections of the states", "program": "our DFT code", "known_error": "In our tests on 61 crystals, our DFT code and VASP agreed within 0.05 eV on a centre and 1 point on a share nine times in ten, but another choice of orbitals often changes a share by 10 to 60% of itself, and typically moves a centre by 0.1 eV, or by 0.3 for an early metal's d and 0.7 for a metal's p."}, "notes": ["Our DFT code projects the states on free atoms' orbitals, made orthogonal by Löwdin's method, and our own script averages over energy, so counts and shares are approximate.", "A shell's centre is the mean energy of the middle 80% of its filled states, over all its element's atoms, and its marks are the means around their 10% and 90% points. Its count includes its share of the bonds, so a formally empty shell has one too.", "r²SCAN puts Gd's filled 4f states about 3 eV too high, and its empty ones too low.", "Energies are from the valence-band top, and states are counted down to −12 eV, or −17 for Gd 5d, S 3p and Br 4p. A shell may have gaps between its marks, so its centre is a mean and needn't be a level. Weight in a distant band can pull a mark far out, and the centre too.", "The shares of the highest filled and the lowest empty state are means over any states that are degenerate with them. Those within 0.3 eV can differ, since a flatter band nearby can outweigh that state.", "The rest of the states lies in shells that aren't named, such as most elements' outer s, or in no orbital, as between the atoms. Most metals' empty p shells aren't projected on, so their neighbours' counts and shares take in part of that weight.", "The d shell of Gd is wide enough to take in part of the neighbours' states, so its weight in the filled states can be too high.", "These states are calculated without spin–orbit coupling, which would split Br 4p and Gd 4f.", "The remaining notes are on the crystal's structure and ground state.", "The gap in r²SCAN+rVV10 is typically 20 to 30% too narrow, by our tests.", "r²SCAN+rVV10 can choose the wrong magnetic order, or give one to a crystal that really has none."], "caution": "The crystal's structure or ground state is in some doubt; see the notes after the results.", "values": {"filled_shells": {"Gd 5d": {"electrons_per_atom": 1.8, "centre_eV": null, "lower_mark_eV": null, "upper_mark_eV": -0.7}, "Gd 4f": {"electrons_per_atom": 7.1, "centre_eV": -4.07, "lower_mark_eV": -4.2, "upper_mark_eV": -3.9}, "S 3p": {"electrons_per_atom": 4.1, "centre_eV": null, "lower_mark_eV": null, "upper_mark_eV": -0.4}, "Br 4p": {"electrons_per_atom": 5.4, "centre_eV": -1.82, "lower_mark_eV": -2.8, "upper_mark_eV": -0.9}}, "shares_within_0.3_eV_of_the_valence_band_top_percent": {"S 3p": 75, "Br 4p": 11, "Gd 5d": 11, "Gd 4f": 2, "the rest": 1}, "shares_within_0.3_eV_of_the_conduction_band_bottom_percent": {"S 3p": 90, "Gd 5d": 4, "Gd 4f": 3, "Br 4p": 1, "the rest": 2}, "shares_of_the_highest_filled_state_percent": {"S 3p": 75, "Br 4p": 11, "Gd 5d": 10, "Gd 4f": 3, "the rest": 1}, "shares_of_the_lowest_empty_state_percent": {"S 3p": 90, "Gd 5d": 4, "Gd 4f": 2, "Br 4p": 1, "the rest": 3}}, "structure": {"cell": {"a": 7.362, "b": 7.691, "c": 7.515, "alpha": 117.46, "beta": 89.3, "gamma": 118.65}, "sites": [["Gd", "2i", 0.1667, 0.3349, 0.4983], ["S", "2i", 0.0475, 0.1559, 0.7682], ["S", "2i", 0.2114, 0.9651, 0.4385], ["Br", "2i", 0.1453, 0.7187, 0.7822], ["Br", "2i", 0.413, 0.3893, 0.2164]], "relaxed_in": "r²SCAN+rVV10", "starting_structure": "a calculated one from the Alexandria database"}, "ground_state": {"method": "r²SCAN+rVV10", "program": "our DFT code", "energy_above_hull_meV_per_atom": 66, "magnetic_order": "antiferromagnetic", "kind_of_order_is_decided_in_this_method": false}, "notes_on_the_results": {"notes": ["Part of Gd 5d lies far down, among the s bands, which pull its lower mark down to −13.4 eV, and can pull its centre too, which comes out at −3.52 eV, so neither is given as a value.", "Part of S 3p lies far down, among the s bands, which pull its lower mark down to −6.4 eV, and can pull its centre too, which comes out at −2.90 eV, so neither is given as a value.", "The remaining notes are on the crystal's structure and ground state.", "The magnetic order is undecided, since the lowest states are too close to rank with confidence.", "The gap depends on the order: in r²SCAN+rVV10 and on the same k-points, another state, with a net moment of 7.0 μB per formula unit, has a gap that is 0.08 eV narrower."]}, "run_times": {"this_property": ["Our DFT code, r²SCAN+rVV10 single point with density of states (10 atoms, 80 k-points, 810-point k-mesh for the density of states, spin-polarised): 4.3 min on 16 vCPUs (Intel Xeon)."]}}